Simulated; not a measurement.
{"formula": "ZrSnS3", "space_group": "Pnma", "property": "relaxed structure and ground state", "method": {"name": "vdW-DF2", "program": "VASP 6.6.1", "in_general": "The crystal is relaxed with density functional theory in VASP, a plane-wave PAW code, using vdW-DF2, a nonlocal van der Waals functional, with spin. DFT starts from a learned potential's guess (PET-MAD or PET-OMat) where that lies near the starting structure, and from the starting structure too where the guess goes far. A few collinear magnetic orders are tried wherever a moment survives, and the relaxation keeps the starting symmetry unless such an order lowers it. All this is at 0 K, for perfectly ordered crystals, without zero-point energy, spin–orbit coupling or a Hubbard U. VASP gives the energies, forces and stresses, and our own optimiser moves the atoms and the cell, with the stress corrected for the finite cutoff."}, "values": {"volume_Å3_per_atom": 26.82, "density_g_per_cm3": 3.79, "formation_energy_eV_per_atom": -1.283, "band_gap_eV": 1.33, "least_direct_gap_eV": 1.33, "magnetic_order": "none"}, "structure": {"cell": {"a": 9.732, "b": 3.864, "c": 14.266}, "sites": [["Zr", "4c", 0.1635, 0.25, 0.0449], ["Sn", "4c", 0.0488, 0.25, 0.674], ["S", "4c", 0.0065, 0.25, 0.8953], ["S", "4c", 0.1777, 0.25, 0.4904], ["S", "4c", 0.2683, 0.25, 0.213]], "relaxed_in": "vdW-DF2", "starting_structure": "a measured one from the Crystallography Open Database", "before_relaxation": {"space_group": "Pnma", "cell": {"a": 9.188, "b": 3.717, "c": 13.839}, "sites": [["Zr", "4c", 0.1638, 0.25, 0.0495], ["Sn", "4c", 0.0367, 0.25, 0.6715], ["S", "4c", 0.0123, 0.25, 0.8924], ["S", "4c", 0.1682, 0.25, 0.4918], ["S", "4c", 0.2742, 0.25, 0.2166]]}}, "measured": ["Measured at 295 K: a = 9.188 Å, b = 3.717 Å and c = 13.839 Å (Meetsma et al., Acta Crystallographica C, 1993; COD 2001131). The relaxed volume is 13.5% larger. In the measured cell, the relaxed fractional coordinates put every atom within 0.12 Å of its measured place."], "notes_on_the_results": {"notes": ["Relaxed ZrSnS₃: space group Pnma, 20 atoms in the primitive cell, 26.82 Å³ per atom, 3.79 g/cm³", "Neighbours: Zr has 6 S at 2.59 to 2.68 Å [ZrS₆ octahedron, angles 84 to 96°]. Sn has 4 S (2 at 2.69, 1 at 2.90 and 1 at 3.18 Å) [SnS₄, all to one side, with angles of 83, 84, 92 and 162°; 2 more S at 3.75 Å]. S1 has 3 Zr (1 at 2.63 and 2 at 2.68 Å) and 1 Sn at 3.18 Å. S2 has 2 Zr at 2.59 Å (96° apart) and 1 Sn at 2.90 Å. S3 has 1 Zr at 2.61 Å and 2 Sn at 2.69 Å. The shortest Zr–Zr distance is 3.86 Å, Sn–Sn 3.86 Å and Zr–Sn 3.87 Å.", "The strongest bonds, judged by their lengths, form chains, and the shortest contact between those is Sn–S at 3.18 Å.", "DFT ends in this structure both from the starting structure and from a learned potential's guess.", "Formation energy: −1.283 eV per atom, from hcp Zr (space group P6_3/mmc), grey Sn (space group Fd-3m) and orthorhombic S₈ (space group Fddd).", "Magnetism: no moments survive from a start with parallel spins.", "Band gap (vdW-DF2): 1.33 eV, direct, at a point near k = (0.22, 0, 0). Here k is in the reciprocal axes of the conventional cell."]}, "run_times": {"this_calculation": ["VASP, vdW-DF2 single point, 2 runs (20 atoms, 12 k-points, spin-polarised, light settings): 88 to 95 s each on 32 vCPUs (AMD EPYC).", "The learned potential PET-OMat, finite-difference Hessian to precondition DFT's relaxation, 3 runs (20 atoms): 9 to 10 s each on 4 vCPUs (AMD EPYC), summing to 29 s.", "VASP, vdW-DF2 relaxation, 3 runs (20 atoms): from 5.2 min (8 k-points, 6 steps) to 7.0 min (12 k-points, 7 steps) on 32 vCPUs, summing to 19 min.", "VASP, vdW-DF2 single point with band energies (20 atoms, 20 k-points, bands at 79 k-points): 13 min on 32 vCPUs (AMD EPYC).", "Together these used 19 vCPU-hours."]}}